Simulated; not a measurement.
{"material": "amorphous SiO₂/largely crystalline HfO₂ with an oxide layer of 50% Al and 50% Lu", "family": "dipole layers between amorphous silica and largely crystalline hafnia", "design": {"dopant": "Al", "codopant": "Lu", "share": 50}, "added_cations_1e14_per_cm2": {"Al": 3.63, "Lu": 3.63}, "method": "Learned potentials made this structure. NEP89 quenched the two films, and PET-MAD relaxed them, and then, with every mass set to 25 u, melted the middle of the stack at 5000 K, held it at 3200 K for 4.5 ps, cooled it to 1400 K in 9 ps and then to 100 K, and relaxed it. r²SCAN at 500 eV (PAW, Γ point, dipole correction) then relaxed it for up to 12 steps, towards 0.12 eV/Å. Atoms tagged 0 stayed where the potentials put them, and those tagged 2 moved as one body. The undoped stacks' and crystalline oxides' values were calculated beforehand in the DFT code, with the same PAW files. A threshold shift is the vacuum step of a blank, which is the same stack with a layer of HfO₂, less this stack's.", "check_against_measurements": "This method missed its check: for six elements, differences between mean shifts were 0.32 V off, where 0.25 was allowed and predicting no change gives 0.44. That supports a large change's direction, and not its size. The other quantities are unchecked. Measured with Al alone, in other stacks: +40 mV for each 10¹⁴/cm² (Suarez-Segovia et al., IEEE Electron Device Letters), and +0.12 V for 0.56 nm of its oxide (Zheng et al., IEEE Transactions on Electron Devices, 2022). No measured shift was compared for Lu.", "limits": "There is no silicon channel, gate metal or fixed charge, and the layer was put at the interface by hand. The potentials have no explicit long-range electrostatics. PET-MAD's energies favour large dipoles more than r²SCAN's do, so it probably exaggerates differences between layers. The slab's free faces can set its gap. The melt's height is fixed by an assumed volume for each oxide, which the added thickness mostly repeats.", "note": "This is one small glass. Its step scatters from glass to glass by 0.6 to 1.2 V, depending on the layer, so only the mean of many is a prediction. A state's shares are as the DFT code divides it among the atoms, and another division would give other shares.", "zero_of_the_shifts": "The blank only adds HfO₂ to HfO₂, which should shift nothing, yet its vacuum step lies 0.26 ± 0.05 V from that of the stack with no layer, for an unknown cause. So the zero of these shifts is unsure by about that much, and those from the blank were mostly more negative than the measured ones. This layer's mean shift is negative from the blank and positive from the stack with no layer, so the calculation doesn't show which way it moves a threshold.", "threshold_shift_of_all_cells_V": {"mean": -0.135, "standard_error": 0.084, "cells": 128, "mean_from_the_stack_with_no_layer": 0.13}, "r2SCAN": {"vacuum_step_hafnia_less_silica_eV": -0.916, "slab_gap_eV": 4.2, "highest_filled_state_shares": {"O": 0.93, "Si": 0.01, "Hf": 0.01, "Lu": 0.04, "Al": 0.01}, "lowest_empty_state_shares": {"O": 0.55, "Si": 0.39, "Hf": 0.05, "Lu": 0.01, "Al": 0.0}, "threshold_shift_V": -0.677, "largest_force_left_eV_per_angstrom": 0.072, "dopants": {"Al": {"effective_coordination_number": 4.08, "oxygen_bond_angstrom": 1.798, "share_of_its_oxygens_on_Si": 0.18, "share_of_its_oxygens_on_Hf": 0.82}, "Lu": {"effective_coordination_number": 5.43, "oxygen_bond_angstrom": 2.221, "share_of_its_oxygens_on_Si": 0.17, "share_of_its_oxygens_on_Hf": 0.78}}, "Si_O_Si_bridges": 42, "oxygens_on_one_Si": 11, "O_O_bonds": 0}, "structure_from_the_learned_potentials": {"cell_angstrom": [10.5, 10.5, 29.0], "elements": "O O O Si O O Si O O Si Si Si O O Si Si O Si O Si O Si Si Si O O Si O Si O O O Si Si O O Si O O Si O O Si O O O O O O O O O O Si O Si Si O O Si O O O O O O O O Si O O O O O O O Hf Hf Hf Hf Hf Hf O Hf O Hf O O O O Hf O Hf O O O Hf O O Hf O O O O O O Hf Hf O O O O Hf Hf O O O O O O O O O O Hf O O O O O Hf Hf Hf Hf O Hf O Hf O O O O O Hf O O Lu O Lu Lu O Al Lu Al O O Al O O Al O O O O", "tags": "10010000100000111011110111110010001010000100001011110011000110000111010121122221211111121222112222112211111121212121211121222121221122221212122111111111111111111111", "positions_angstrom": [[0.866, 9.449, 12.926], [1.394, 6.51, 7.557], [8.62, 4.161, 5.3], [0.627, 5.254, 12.221], [8.257, 10.079, 8.84], [5.277, 7.773, 5.772], [3.845, 8.242, 6.34], [9.301, 0.424, 6.738], [5.211, 8.557, 10.046], [4.896, 7.31, 9.05], [1.675, 0.043, 8.926], [8.517, 4.153, 8.428], [9.757, 8.275, 7.471], [2.667, 0.768, 7.889], [8.239, 9.523, 10.354], [6.993, 1.723, 11.115], [5.712, 1.928, 12.074], [6.628, 7.547, 6.626], [4.259, 6.13, 10.006], [0.682, 9.961, 11.499], [4.056, 2.058, 10.044], [9.143, 6.547, 10.42], [4.367, 3.67, 6.343], [4.719, 8.884, 11.571], [9.754, 9.878, 10.894], [0.063, 3.725, 12.055], [9.247, 3.084, 12.832], [1.905, 5.647, 11.275], [2.022, 5.938, 6.175], [6.277, 7.185, 8.193], [5.922, 8.662, 12.564], [3.202, 4.806, 6.208], [3.911, 0.792, 6.878], [8.727, 9.536, 7.389], [6.576, 2.398, 9.663], [3.847, 7.892, 7.944], [10.245, 0.815, 18.883], [3.892, 2.138, 5.92], [4.679, 3.568, 7.932], [0.535, 7.675, 8.278], [0.061, 2.708, 6.469], [7.28, 0.102, 11.064], [7.195, 4.681, 5.97], [7.486, 8.92, 6.558], [1.434, 8.998, 8.522], [0.747, 5.16, 5.458], [9.822, 6.2, 11.871], [3.81, 9.864, 6.097], [10.461, 7.069, 9.636], [4.156, 10.388, 11.628], [6.974, 6.66, 14.182], [1.826, 0.008, 10.56], [7.202, 4.192, 7.508], [10.064, 4.243, 6.12], [8.498, 4.227, 13.697], [3.442, 6.226, 11.481], [5.148, 2.332, 8.861], [7.341, 6.294, 5.909], [0.371, 0.977, 8.724], [4.191, 1.507, 11.598], [3.453, 7.834, 11.815], [2.702, 7.331, 5.585], [9.688, 4.899, 7.571], [8.979, 2.593, 8.545], [5.714, 4.137, 5.492], [3.067, 2.135, 12.511], [4.045, 5.433, 12.763], [8.467, 5.193, 9.747], [9.943, 1.676, 7.593], [1.22, 5.271, 13.748], [5.21, 1.019, 7.874], [5.085, 8.167, 15.108], [9.966, 0.876, 23.7], [9.728, 7.02, 14.87], [4.118, 1.405, 18.822], [1.217, 3.269, 21.684], [2.97, 4.686, 22.165], [1.217, 2.023, 23.272], [8.223, 7.268, 23.275], [0.005, 1.795, 15.687], [6.469, 4.687, 22.165], [6.212, 0.396, 18.169], [6.136, 1.761, 16.734], [8.143, 8.372, 19.338], [8.196, 9.21, 14.3], [10.148, 8.978, 14.513], [8.244, 4.24, 18.521], [8.228, 8.517, 21.693], [8.159, 7.885, 10.521], [1.219, 5.796, 21.885], [9.97, 9.932, 22.178], [1.22, 8.518, 21.692], [1.153, 3.162, 19.63], [9.911, 4.982, 16.317], [9.973, 8.564, 23.654], [2.968, 8.566, 23.648], [8.218, 2.021, 23.27], [2.966, 3.319, 23.64], [6.745, 1.95, 19.495], [6.577, 5.603, 18.338], [9.967, 3.317, 23.645], [4.718, 0.548, 21.881], [9.95, 7.305, 19.568], [9.729, 2.038, 19.862], [8.192, 6.763, 17.81], [2.942, 7.057, 19.665], [4.756, 8.2, 19.559], [1.024, 6.213, 15.6], [4.72, 5.8, 21.877], [6.334, 9.684, 20.035], [6.466, 3.317, 23.636], [1.193, 4.227, 18.028], [2.966, 9.934, 22.174], [8.324, 5.54, 15.113], [2.973, 6.123, 23.693], [6.326, 4.493, 20.089], [8.22, 0.544, 21.886], [1.119, 6.75, 17.701], [1.535, 8.064, 15.188], [4.829, 6.818, 17.929], [2.968, 0.878, 23.696], [10.203, 4.552, 20.107], [1.216, 0.546, 21.887], [4.716, 3.274, 21.682], [6.468, 9.935, 22.173], [4.911, 4.084, 17.906], [6.47, 6.124, 23.692], [2.977, 9.622, 20.117], [8.224, 3.269, 21.684], [8.221, 5.797, 21.881], [1.311, 8.195, 19.382], [4.914, 3.002, 19.643], [4.717, 2.024, 23.266], [4.721, 7.27, 23.272], [9.969, 6.122, 23.697], [9.97, 4.684, 22.17], [10.029, 9.883, 19.668], [1.22, 7.269, 23.276], [6.684, 4.878, 16.229], [6.471, 8.566, 23.645], [3.034, 4.053, 19.964], [4.719, 8.522, 21.689], [6.466, 0.877, 23.694], [9.887, 5.558, 18.339], [1.972, 9.321, 17.825], [6.548, 7.157, 19.741], [3.399, 8.262, 16.347], [9.658, 1.282, 17.476], [4.997, 5.935, 14.65], [2.835, 3.556, 13.953], [1.658, 2.716, 15.448], [8.168, 3.017, 19.817], [3.044, 5.466, 18.148], [2.947, 0.095, 18.641], [9.691, 1.945, 13.872], [1.394, 1.198, 18.9], [5.617, 3.367, 16.357], [7.708, 9.635, 17.884], [8.297, 2.475, 11.669], [6.622, 8.414, 14.124], [4.551, 9.564, 17.954], [0.358, 10.439, 15.542], [3.102, 6.04, 15.947], [4.627, 3.778, 15.0]]}, "structure_after_r2SCAN": {"cell_angstrom": [10.5, 10.5, 29.0], "elements": "O O O Si O O Si O O Si Si Si O O Si Si O Si O Si O Si Si Si O O Si O Si O O O Si Si O O Si O O Si O O Si O O O O O O O O O O Si O Si Si O O Si O O O O O O O O Si O O O O O O O Hf Hf Hf Hf Hf Hf O Hf O Hf O O O O Hf O Hf O O O Hf O O Hf O O O O O O Hf Hf O O O O Hf Hf O O O O O O O O O O Hf O O O O O Hf Hf Hf Hf O Hf O Hf O O O O O Hf O O Lu O Lu Lu O Al Lu Al O O Al O O Al O O O O", "tags": "10010000100000111011110111110010001010000100001011110011000110000111010121122221211111121222112222112211111121212121211121222121221122221212122111111111111111111111", "positions_angstrom": [[0.895, 9.298, 12.853], [1.394, 6.51, 7.557], [8.62, 4.161, 5.3], [0.665, 5.234, 12.185], [8.257, 10.079, 8.84], [5.277, 7.773, 5.772], [3.845, 8.242, 6.34], [9.301, 0.424, 6.738], [5.211, 8.562, 10.036], [4.896, 7.31, 9.05], [1.675, 0.043, 8.926], [8.517, 4.153, 8.428], [9.757, 8.275, 7.471], [2.667, 0.768, 7.889], [8.253, 9.54, 10.362], [7.002, 1.737, 11.109], [5.72, 1.941, 12.069], [6.628, 7.547, 6.626], [4.286, 6.118, 9.997], [0.697, 9.934, 11.479], [4.063, 2.033, 10.041], [9.158, 6.547, 10.428], [4.367, 3.67, 6.343], [4.758, 8.868, 11.577], [9.766, 9.933, 10.882], [0.104, 3.716, 11.952], [9.325, 3.057, 12.773], [1.939, 5.656, 11.25], [2.022, 5.938, 6.175], [6.277, 7.185, 8.193], [5.983, 8.626, 12.538], [3.202, 4.806, 6.208], [3.911, 0.792, 6.878], [8.727, 9.536, 7.389], [6.577, 2.408, 9.656], [3.847, 7.892, 7.944], [10.361, 0.767, 18.817], [3.892, 2.138, 5.92], [4.679, 3.568, 7.932], [0.535, 7.675, 8.278], [0.061, 2.708, 6.469], [7.285, 0.118, 11.061], [7.195, 4.681, 5.97], [7.486, 8.92, 6.558], [1.434, 8.998, 8.522], [0.747, 5.16, 5.458], [9.859, 6.195, 11.869], [3.81, 9.864, 6.097], [10.471, 7.06, 9.631], [4.19, 10.368, 11.648], [7.086, 6.613, 14.123], [1.841, 0.006, 10.555], [7.202, 4.192, 7.508], [10.064, 4.243, 6.12], [8.634, 4.186, 13.703], [3.478, 6.21, 11.471], [5.148, 2.332, 8.861], [7.341, 6.294, 5.909], [0.371, 0.977, 8.724], [4.211, 1.486, 11.595], [3.502, 7.81, 11.824], [2.702, 7.331, 5.585], [9.688, 4.899, 7.571], [8.979, 2.593, 8.545], [5.714, 4.137, 5.492], [3.067, 2.097, 12.498], [4.09, 5.388, 12.73], [8.471, 5.2, 9.744], [9.943, 1.676, 7.593], [1.254, 5.224, 13.711], [5.21, 1.019, 7.874], [5.21, 8.104, 15.076], [10.083, 0.817, 23.645], [9.82, 6.995, 14.887], [4.228, 1.355, 18.784], [1.334, 3.21, 21.629], [3.086, 4.628, 22.11], [1.334, 1.965, 23.217], [8.339, 7.21, 23.22], [0.092, 1.777, 15.605], [6.586, 4.629, 22.109], [6.331, 0.35, 18.118], [6.247, 1.714, 16.677], [8.251, 8.318, 19.283], [8.284, 9.18, 14.271], [10.236, 8.94, 14.501], [8.346, 4.192, 18.476], [8.345, 8.459, 21.637], [8.194, 7.9, 10.533], [1.335, 5.738, 21.83], [10.086, 9.874, 22.123], [1.337, 8.46, 21.636], [1.266, 3.11, 19.575], [10.014, 4.931, 16.284], [10.089, 8.506, 23.599], [3.085, 8.508, 23.593], [8.335, 1.963, 23.215], [3.083, 3.26, 23.585], [6.86, 1.905, 19.439], [6.675, 5.561, 18.293], [10.084, 3.259, 23.59], [4.834, 0.49, 21.826], [10.056, 7.256, 19.521], [9.834, 1.985, 19.79], [8.296, 6.71, 17.753], [3.052, 7.011, 19.625], [4.862, 8.158, 19.507], [1.122, 6.185, 15.574], [4.837, 5.742, 21.822], [6.441, 9.635, 19.974], [6.582, 3.259, 23.581], [1.297, 4.17, 17.977], [3.083, 9.876, 22.119], [8.427, 5.516, 15.102], [3.09, 6.065, 23.638], [6.428, 4.446, 20.033], [8.337, 0.486, 21.83], [1.232, 6.699, 17.668], [1.626, 8.033, 15.176], [4.923, 6.782, 17.877], [3.084, 0.82, 23.641], [10.313, 4.489, 20.052], [1.333, 0.488, 21.832], [4.832, 3.216, 21.626], [6.584, 9.877, 22.118], [5.017, 4.032, 17.853], [6.586, 6.066, 23.637], [3.094, 9.576, 20.058], [8.341, 3.21, 21.628], [8.337, 5.739, 21.826], [1.42, 8.149, 19.333], [5.025, 2.951, 19.593], [4.833, 1.966, 23.211], [4.838, 7.212, 23.216], [10.086, 6.064, 23.642], [10.086, 4.625, 22.114], [10.152, 9.84, 19.613], [1.337, 7.211, 23.221], [6.774, 4.836, 16.182], [6.588, 8.508, 23.59], [3.145, 4.005, 19.907], [4.836, 8.464, 21.634], [6.582, 0.819, 23.639], [9.992, 5.506, 18.301], [2.084, 9.273, 17.775], [6.654, 7.11, 19.686], [3.525, 8.223, 16.302], [9.789, 1.234, 17.401], [5.113, 5.871, 14.602], [2.911, 3.55, 13.92], [1.756, 2.673, 15.409], [8.284, 2.963, 19.766], [3.146, 5.422, 18.108], [3.058, 0.05, 18.584], [9.817, 1.884, 13.754], [1.508, 1.145, 18.853], [5.719, 3.316, 16.312], [7.834, 9.594, 17.836], [8.306, 2.498, 11.643], [6.726, 8.366, 14.078], [4.665, 9.526, 17.896], [0.495, 10.439, 15.446], [3.199, 5.984, 15.881], [4.719, 3.724, 14.96]]}, "run_times": ["melt and quench of 2 cells with the learned potential PET-MAD, 64 runs (164 atoms): 1,995 to 9,779 s each on 4 vCPUs (AMD EPYC, Intel Xeon).", "r²SCAN relaxation, 128 runs (164 atoms): 112 to 1,323 s each on 16 vCPUs (AMD EPYC, Intel Xeon).", "HSE06 single point, 4 runs (164 atoms): 465 to 847 s each on 16 vCPUs (AMD EPYC, Intel Xeon)."]}